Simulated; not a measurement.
{"formula": "TlPO3", "space_group": "P-42_1c", "property": "relaxed structure and formation energy", "method": {"name": "r²SCAN", "program": "our DFT code", "known_error": "On oxides and halides in our tests, it missed measured formation enthalpies by 0.07 eV per atom and volumes by 1% on average. Its competing phases and elements may have used any of our builds. Put on one zero, their energies agreed within 0.13 meV per atom in nine of ten, but about one magnetic run in fifty ended in another state."}, "notes": ["A learned potential took the relaxation's first steps, and DFT finished it. No distortion of lower symmetry was looked for, except any that an order of spins or orbitals brings, so the crystal may be unstable against one.", "The values with spin–orbit coupling rest on a further run, with no atom moved. All the others leave it out. In our tests on six compounds, our DFT code and VASP differed by 0.01 eV per atom on average in the coupling's effect on the formation energy.", "The hull is built from a list of measured and predicted phases of these elements, in the same method. Most of those were relaxed by a learned potential and then loosely by DFT, which in a few left the potential's cell as it was.", "Without spin–orbit coupling, which lowers free atoms of Tl, Pb, Bi and Po, the cohesive energy is too high.", "A label such as Tl1 counts that element's sites, in the structure's order.", "The formation energy is relative to hcp Tl, black P (measured enthalpies usually start from red P or else from white P, which lies higher) and O₂ molecules.", "Our list of phases has no other structure of this formula, so none was compared.", "The gap in r²SCAN is typically 20 to 30% too narrow, by our tests.", "With spin–orbit coupling a gap in r²SCAN is usually too narrow, so it needn't be nearer the real one than the gap without."], "caution": "Some of these results are doubtful; see the notes after them.", "structure": {"cell": {"a": 7.613, "c": 11.148}, "sites": [["Tl", "4c", 0, 0, 0.167], ["Tl", "4d", 0, 0.5, 0.2251], ["P", "8e", 0.1531, 0.2201, 0.4675], ["O", "8e", 0.0563, 0.8024, 0.4466], ["O", "8e", 0.1177, 0.308, 0.037], ["O", "8e", 0.1982, 0.7697, 0.6547]], "relaxed_in": "r²SCAN", "before_relaxation": {"source": "a calculated one from the Materials Project", "space_group": "P-42_1c", "cell": {"a": 7.585, "c": 11.101}, "sites": [["Tl", "4c", 0, 0, 0.1669], ["Tl", "4d", 0, 0.5, 0.2269], ["P", "8e", 0.1542, 0.2204, 0.4673], ["O", "8e", 0.0556, 0.8011, 0.4476], ["O", "8e", 0.1177, 0.3058, 0.0371], ["O", "8e", 0.1991, 0.7698, 0.6556]]}}, "values": {"formation_energy_eV_per_atom": -1.987, "energy_above_hull_meV_per_atom": 0, "cohesive_energy_eV_per_atom": 4.78, "band_gap_eV": 3.86, "gap_is_direct": false, "least_direct_gap_eV": 3.93, "density_g_per_cm3": 5.83, "volume_Å3_per_atom": 16.15, "magnetic_order": "none", "formation_energy_with_spin_orbit_eV_per_atom": -1.948, "band_gap_with_spin_orbit_eV": 3.62, "least_direct_gap_with_spin_orbit_eV": 3.69, "dimensions_of_bonding": 3, "is_polar": false, "nearest_neighbours_Å": {"P–O": 1.49, "Tl–O": 2.67}, "neighbours": {"Tl1": "10 O at 2.90 to 3.49 Å", "Tl2": "6 O (2 at 2.67, 2 at 2.71 and 2 at 3.19 Å) [2 more O at 3.40 Å]", "P": "4 O (2 at 1.49, 1 at 1.61 and 1 at 1.62 Å)", "O1": "2 P at 1.61 and 1.62 Å (134° apart)", "O2": "1 P at 1.49 Å and 3 Tl (1 at 2.71, 1 at 2.90 and 1 at 3.39 Å)", "O3": "1 P at 1.49 Å and 4 Tl (1 at 2.67 and 3 at 3.05 to 3.19 Å)"}, "shortest_distances_of_other_pairs_Å": {"Tl–P": 3.63, "Tl–Tl": 3.72}, "lowest_mixture_of_other_formulas": [{"formula": "Tl3PO4", "space_group": "P6_3", "share_of_atoms": 0.533, "formation_energy_eV_per_atom": -1.68, "structure_is_from": "the Materials Project"}, {"formula": "P2O5", "space_group": "Pnma", "share_of_atoms": 0.467, "formation_energy_eV_per_atom": -2.118, "structure_is_from": "the Materials Project"}], "energy_above_that_mixture_meV_per_atom": -102}, "notes_on_the_results": {"notes": ["Its formula gives only the ratio of its atoms. Judged by their distances, some form P4O12 groups.", "Through its 10 O, Tl1 shares faces with 3 Tl, edges with 2 Tl and 4 P, and corners with 6 Tl and 4 P. Through its 6 O, Tl2 shares faces with 2 Tl, edges with 2 Tl, and corners with 6 Tl (Tl–O–Tl 135 to 144°) and 6 P. Through its 4 O, P shares edges with 2 Tl, and corners with 5 Tl and 2 P (P–O–P 134°).", "The relaxed crystal is itself among the listed phases, one from the Materials Project, and the Materials Project or the COD lists a sample in its space group.", "No moments survive from a start with parallel spins.", "The band gap is indirect, from Γ to a point near k = (0.15, 0.15, 0). At their nearest, the two edges' k-points lie 0.17 Å⁻¹ apart. The least direct gap lies at a point near k = (0.1, 0.1, 0.01). Here k is in the reciprocal axes of the conventional cell.", "Its band edges weren't searched for again with spin–orbit coupling, so its gap with that may be too wide."]}, "run_times": {"relaxation_and_ground_state": ["The learned potential PET-MAD, first guess at the structure, which DFT may not use (40 atoms): 13 s on 4 vCPUs (AMD EPYC).", "Our DFT code, r²SCAN single point, 2 runs (40 atoms, 18 k-points): 17 s and 35 s (spin-polarised) on 4 vCPUs (AMD EPYC).", "Our DFT code, r²SCAN relaxation (40 atoms, 18 k-points, 8 steps): 46 s on 4 vCPUs (AMD EPYC 9R45).", "Our DFT code, r²SCAN relaxation (40 atoms, 64 k-points, 2 steps): 52 s on 16 vCPUs (AMD EPYC).", "Our DFT code, r²SCAN single point with band energies, 3 runs (40 atoms, 18 k-points): from 40 s (bands at 15 k-points) to 53 s (bands at 32 k-points) on 4 vCPUs, summing to 2.4 min.", "Our DFT code, r²SCAN+SOC single point with band energies (40 atoms, 18 k-points, bands at 13 k-points): 42 s on 16 vCPUs (AMD EPYC).", "Together these used 42 vCPU-minutes."]}}